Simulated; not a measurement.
{"formula": "V3B2", "space_group": "P4/mbm", "property": "dilute substitutional solute", "of": {"solute": "Y", "on_the_site_of": "V"}, "method": {"name": "r²SCAN supercell, relaxed in a fixed cell and corrected for its strain", "program": "dft", "known_error": "In pure non-magnetic metals, plain r²SCAN missed 22 measured heats of solution by 0.13 eV on average and up to 0.5, 32 changes of volume by 0.6 Å³ and up to 3.8, with transition metals' the worst, and 18 bindings with a vacancy by 0.07 eV and up to 0.2, and all three heats at saturation were 0.3 to 0.7 eV too high; no compound was checked."}, "notes": ["One atom of Y took the place of one of V in a supercell of 80 atoms that repeats every 10.1 Å, and the atoms were relaxed in the fixed cell. Each of two unlike sites was calculated.", "An element's sites are numbered in the order in which the structure lists them."], "structure": {"cell": {"a": 5.701, "c": 3.007}, "sites": [["V", "2a", 0, 0, 0], ["V", "4h", 0.1783, 0.6783, 0.5], ["B", "4g", 0.3892, 0.8892, 0]], "relaxed_in": "r²SCAN", "starting_structure": "a measured one from the Crystallography Open Database"}, "values": {"replaces": "V", "site": ["V", "4h", 0.1783, 0.6783, 0.5], "heat_of_solution_from_its_element_eV": 4.58, "chemical_potential_of_the_replaced_atom_for_that_heat_from_its_element_eV": -0.31, "heat_of_solution_at_saturation_eV": 4.58, "change_of_volume_Å3_per_solute_atom": 12.0}, "ground_state": {"method": "r²SCAN", "program": "dft", "energy_above_hull_meV_per_atom": 0, "magnetic_order": "none"}, "notes_on_the_results": {"notes": ["Its heat of solution on V2 is 4.58 eV, counted from hcp Y (space group P6_3/mmc, ferromagnetic in r²SCAN, unlike the real metal; the moments lower that metal by about 40 meV per Y atom). That is for the growth of the host that favours the solute most, with a chemical potential, counted from the element at 0 K, of −0.31 eV for V, in equilibrium with solid VB from the Materials Project. The heat would be 4.90 eV on V1. None of the compounds of Y that were calculated would form first in that growth, so the heat at saturation is the same. The higher the heat at saturation, the less dissolves there. The other elements' sites weren't calculated, and may be cheaper.", "With the Y on V2, relaxing moves the nearest atoms: 6 B by 0.13 Å outwards on average; 4 V by 0.05 Å outwards. The Y ends 0.05 Å off the site, and as nearest neighbours has 6 B at 2.39 to 2.41 Å and 4 V at 2.62 Å. By the cell's stress and the host's bulk modulus, each atom of Y would swell the crystal by 12.0 Å³, or 123% of a mean atom's volume. For the fixed cell's strain, 0.10 eV has been taken off its energy there. For a large misfit, larger cells changed the heats by up to 0.2 eV in our three tests, and may change them by more. This state has no moments, and no run started with one on the solute.", "On V1 the Y would change the volume by +10.9 Å³, and has 4 B at 2.44 Å and 8 V at 2.66 Å.", "No site between the atoms was calculated. Each cell was relaxed again after the Y had been pushed 0.3 Å off its place, so that no symmetry could hold it. That gained no more than 0.02 eV. A lower form may still have been missed. Zero-point motion and the entropy of vibrations are left out."]}, "run_times": {"this_property": ["Choice of a supercell: 3 s on 16 vCPUs (AMD EPYC).", "r²SCAN single point, 3 runs (10 atoms, 1,536 k-points): 16 to 19 s each on 4 vCPUs (AMD EPYC), summing to 54 s.", "r²SCAN single point, 4 runs (80 atoms): from 27 s (3×3×3 k-mesh, spin-polarised) to 1.7 min (192 k-points) on 16 vCPUs (AMD EPYC), summing to 4.3 min.", "r²SCAN relaxation in a fixed cell, 6 runs (80 atoms, 3×3×3 k-mesh): from 16 s (4 steps) to 83 s (5 steps) on 16 vCPUs (AMD EPYC), summing to 5.0 min.", "Together these used 2.6 vCPU-hours.", "Its runs, timed or not, include those on the perfect crystal, but not any shared ones behind its elements' energies and its competing phases."]}}